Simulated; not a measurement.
{"series": "H–O pairs in conductors", "what_changes": "the host", "about": "These values are gathered from the members' own records, and the series may have further members that aren't given here. A pair of members is compared in the methods that have both. The methods disagree on it if two put it in opposite orders, each by more than any stated margin, and it's otherwise too close to tell if one is within that margin. Signs are counted likewise. A percentage is null where the mean size is within the margin. Agreement between methods doesn't show that they're right.", "quantities": [{"quantity": "the greatest binding energy among the forms calculated, positive where the two attract, in eV", "methods_and_checks": [{"for": ["Al, with H (between the sites) and O (between the sites)"], "about": "Plane-wave PAW DFT in VASP 6.6.1, at 0 K and with no zero-point energy, in one periodic supercell of the ideal crystal. The learned potential PET-MAD proposed starts, and r²SCAN relaxed them. PBEsol and RPBE are single points on those structures, scaled to each one's own volume, and might themselves prefer others. r²SCAN is corrected to a denser k-mesh, on which the other two ran self-consistently. All three share r²SCAN's correction for elastic images. Against five measured pairs of substitutional metals in Cu and Ag, r²SCAN's mean error is 0.03 eV (29%), and it missed our mark on their differences, so close members may be out of order. It binds six measured pairs with interstitial guests in Nb and Ta 8 to 80% too weakly, which met our mark for two interstitials, and missed it for an interstitial with a substitutional guest. Compounds haven't been checked. In three tests in Al and Cu, a larger cell moved r²SCAN's values by 0.001 to 0.08 eV (2 to 60%)."}, {"for": ["Cu, with H (between the sites) and O (between the sites)", "CuAl₂, with H (between the sites) and O (between the sites)", "Ir, with H (between the sites) and O (off-centre in a vacancy of Ir)", "Mo, with H (between the sites) and O (between the sites)", "Nb, with H (between the sites) and O (between the sites)", "NiAl, with H (between the sites) and O (off-centre in a vacancy of Ni)", "NiSi, with H (between the sites) and O (off-centre in a vacancy of Ni)", "Rh, with H (between the sites) and O (between the sites)", "Ru, with H (between the sites) and O (between the sites)", "RuAl, with H (between the sites) and O (between the sites)"], "about": "Plane-wave PAW DFT in VASP 6.6.1, at 0 K and with no zero-point energy, in one periodic supercell of the ideal crystal. The learned potential PET-MAD proposed starts, and r²SCAN relaxed them. PBEsol and RPBE are single points on those structures, scaled to each one's own volume, and might themselves prefer others. All three share r²SCAN's corrections for a denser k-mesh and for elastic images. Against five measured pairs of substitutional metals in Cu and Ag, r²SCAN's mean error is 0.03 eV (29%), and it missed our mark on their differences, so close members may be out of order. It binds six measured pairs with interstitial guests in Nb and Ta 8 to 80% too weakly, which met our mark for two interstitials, and missed it for an interstitial with a substitutional guest. Compounds haven't been checked. In three tests in Al and Cu, a larger cell moved r²SCAN's values by 0.001 to 0.08 eV (2 to 60%)."}, {"for": ["fcc-Co, with H (between the sites) and O (between the sites)"], "about": "Plane-wave PAW DFT in VASP 6.6.1, at 0 K and with no zero-point energy, in one periodic supercell of the ideal crystal. The learned potential PET-MAD proposed starts, and r²SCAN relaxed them. PBEsol and RPBE are single points on those structures, scaled to each one's own volume, and might themselves prefer others. All three share r²SCAN's corrections for a denser k-mesh and for elastic images. Against five measured pairs of substitutional metals in Cu and Ag, r²SCAN's mean error is 0.03 eV (29%), and it missed our mark on their differences, so close members may be out of order. It binds six measured pairs with interstitial guests in Nb and Ta 8 to 80% too weakly, which met our mark for two interstitials, and missed it for an interstitial with a substitutional guest. Compounds haven't been checked. In three tests in Al and Cu, a larger cell moved r²SCAN's values by 0.001 to 0.08 eV (2 to 60%). r²SCAN overstates cobalt's moment, which may shift these energies. In this host it often binds close pairs with C or N far more strongly than the other two methods, by enough to change the sign."}], "members": [{"member": "Al, with H (between the sites) and O (between the sites)", "note": "r²SCAN's are 2.22 Å apart.", "r²SCAN": 0.171, "PBEsol": 0.12, "RPBE": 0.123}, {"member": "Cu, with H (between the sites) and O (between the sites)", "note": "r²SCAN's are 2.64 Å apart.", "r²SCAN": 0.043, "PBEsol": 0.027, "RPBE": 0.038}, {"member": "CuAl₂, with H (between the sites) and O (between the sites)", "note": "r²SCAN's are 2.90 Å apart.", "r²SCAN": 0.114, "PBEsol": 0.085, "RPBE": 0.051}, {"member": "Ir, with H (between the sites) and O (off-centre in a vacancy of Ir)", "note": "r²SCAN's are 2.38 Å apart. Its own record lists doubts.", "r²SCAN": 0.988, "PBEsol": 0.918, "RPBE": 0.873}, {"member": "Mo, with H (between the sites) and O (between the sites)", "note": "r²SCAN's are 2.38 Å apart.", "r²SCAN": 0.183, "PBEsol": 0.207, "RPBE": 0.229}, {"member": "Nb, with H (between the sites) and O (between the sites)", "note": "r²SCAN's are 4.08 Å apart.", "r²SCAN": 0.059, "PBEsol": 0.064, "RPBE": 0.053}, {"member": "NiAl, with H (between the sites) and O (off-centre in a vacancy of Ni)", "note": "r²SCAN's are 2.43 Å apart. Its own record lists doubts.", "r²SCAN": 0.407, "PBEsol": 0.358, "RPBE": 0.355}, {"member": "NiSi, with H (between the sites) and O (off-centre in a vacancy of Ni)", "note": "r²SCAN's are 2.53 Å apart. Its own record lists doubts.", "r²SCAN": 0.461, "PBEsol": 0.398, "RPBE": 0.413}, {"member": "Rh, with H (between the sites) and O (between the sites)", "note": "r²SCAN's are 4.12 Å apart.", "r²SCAN": 0.008, "PBEsol": 0.008, "RPBE": 0.009}, {"member": "Ru, with H (between the sites) and O (between the sites)", "note": "r²SCAN's are 4.14 Å apart.", "r²SCAN": -0.004, "PBEsol": -0.004, "RPBE": -0.002}, {"member": "RuAl, with H (between the sites) and O (between the sites)", "note": "r²SCAN's are 2.30 Å apart.", "r²SCAN": 0.024, "PBEsol": 0.015, "RPBE": 0.027}, {"member": "fcc-Co, with H (between the sites) and O (between the sites)", "note": "r²SCAN's are 2.52 Å apart. Its own record lists doubts.", "r²SCAN": 0.038, "PBEsol": -0.01, "RPBE": 0.013}], "agreement": {"margin": 0.02, "all methods": {"on_each_member's_sign": {"agree": 8, "disagree": 0, "too_close_to_tell": 4}, "on_each_pair's_order": {"agree": 53, "disagree": 0, "too_close_to_tell": 13}}, "PBEsol against r²SCAN": {"on_each_member's_sign": {"agree": 8, "disagree": 0, "too_close_to_tell": 4}, "on_each_pair's_order": {"agree": 55, "disagree": 0, "too_close_to_tell": 11}, "mean_difference": -0.0255, "mean_absolute_difference_as_percent_of_the_mean_size": 14.6, "mean_absolute_difference_in_changes_between_members_as_percent_of_their_mean_size": 12.6}, "RPBE against r²SCAN": {"on_each_member's_sign": {"agree": 9, "disagree": 0, "too_close_to_tell": 3}, "on_each_pair's_order": {"agree": 55, "disagree": 0, "too_close_to_tell": 11}, "mean_difference": -0.0258, "mean_absolute_difference_as_percent_of_the_mean_size": 16.6, "mean_absolute_difference_in_changes_between_members_as_percent_of_their_mean_size": 16.7}}}, {"quantity": "the binding energy of the closest form calculated (r²SCAN's lowest of any within 0.15 Å of the least distance), positive where the two attract, in eV", "methods_and_checks": [{"for": ["Al, with H (between the sites) and O (between the sites)"], "about": "Plane-wave PAW DFT in VASP 6.6.1, at 0 K and with no zero-point energy, in one periodic supercell of the ideal crystal. The learned potential PET-MAD proposed starts, and r²SCAN relaxed them. PBEsol and RPBE are single points on those structures, scaled to each one's own volume, and might themselves prefer others. r²SCAN is corrected to a denser k-mesh, on which the other two ran self-consistently. All three share r²SCAN's correction for elastic images. Against five measured pairs of substitutional metals in Cu and Ag, r²SCAN's mean error is 0.03 eV (29%), and it missed our mark on their differences, so close members may be out of order. It binds six measured pairs with interstitial guests in Nb and Ta 8 to 80% too weakly, which met our mark for two interstitials, and missed it for an interstitial with a substitutional guest. Compounds haven't been checked. In three tests in Al and Cu, a larger cell moved r²SCAN's values by 0.001 to 0.08 eV (2 to 60%)."}, {"for": ["Cu, with H (between the sites) and O (between the sites)", "CuAl₂, with H (between the sites) and O (between the sites)", "Ir, with H (between the sites) and O (off-centre in a vacancy of Ir)", "Mo, with H (between the sites) and O (between the sites)", "Nb, with H (between the sites) and O (between the sites)", "NiAl, with H (between the sites) and O (off-centre in a vacancy of Ni)", "NiSi, with H (between the sites) and O (off-centre in a vacancy of Ni)", "Rh, with H (between the sites) and O (between the sites)", "Ru, with H (between the sites) and O (between the sites)", "RuAl, with H (between the sites) and O (between the sites)"], "about": "Plane-wave PAW DFT in VASP 6.6.1, at 0 K and with no zero-point energy, in one periodic supercell of the ideal crystal. The learned potential PET-MAD proposed starts, and r²SCAN relaxed them. PBEsol and RPBE are single points on those structures, scaled to each one's own volume, and might themselves prefer others. All three share r²SCAN's corrections for a denser k-mesh and for elastic images. Against five measured pairs of substitutional metals in Cu and Ag, r²SCAN's mean error is 0.03 eV (29%), and it missed our mark on their differences, so close members may be out of order. It binds six measured pairs with interstitial guests in Nb and Ta 8 to 80% too weakly, which met our mark for two interstitials, and missed it for an interstitial with a substitutional guest. Compounds haven't been checked. In three tests in Al and Cu, a larger cell moved r²SCAN's values by 0.001 to 0.08 eV (2 to 60%)."}, {"for": ["fcc-Co, with H (between the sites) and O (between the sites)"], "about": "Plane-wave PAW DFT in VASP 6.6.1, at 0 K and with no zero-point energy, in one periodic supercell of the ideal crystal. The learned potential PET-MAD proposed starts, and r²SCAN relaxed them. PBEsol and RPBE are single points on those structures, scaled to each one's own volume, and might themselves prefer others. All three share r²SCAN's corrections for a denser k-mesh and for elastic images. Against five measured pairs of substitutional metals in Cu and Ag, r²SCAN's mean error is 0.03 eV (29%), and it missed our mark on their differences, so close members may be out of order. It binds six measured pairs with interstitial guests in Nb and Ta 8 to 80% too weakly, which met our mark for two interstitials, and missed it for an interstitial with a substitutional guest. Compounds haven't been checked. In three tests in Al and Cu, a larger cell moved r²SCAN's values by 0.001 to 0.08 eV (2 to 60%). r²SCAN overstates cobalt's moment, which may shift these energies. In this host it often binds close pairs with C or N far more strongly than the other two methods, by enough to change the sign."}], "members": [{"member": "Al, with H (between the sites) and O (between the sites)", "note": "r²SCAN's are 2.22 Å apart.", "r²SCAN": 0.171, "PBEsol": 0.12, "RPBE": 0.123}, {"member": "Cu, with H (between the sites) and O (between the sites)", "note": "r²SCAN's are 2.64 Å apart.", "r²SCAN": 0.043, "PBEsol": 0.027, "RPBE": 0.038}, {"member": "CuAl₂, with H (between the sites) and O (between the sites)", "note": "r²SCAN's are 1.04 Å apart.", "r²SCAN": -1.765, "PBEsol": -1.55, "RPBE": -1.464}, {"member": "Ir, with H (between the sites) and O (off-centre in a vacancy of Ir)", "note": "r²SCAN's are 2.06 Å apart. Its own record lists doubts.", "r²SCAN": 0.972, "PBEsol": 0.88, "RPBE": 0.848}, {"member": "Mo, with H (between the sites) and O (between the sites)", "note": "r²SCAN's are 2.38 Å apart.", "r²SCAN": 0.183, "PBEsol": 0.207, "RPBE": 0.229}, {"member": "Nb, with H (between the sites) and O (between the sites)", "note": "r²SCAN's are 2.16 Å apart.", "r²SCAN": -0.416, "PBEsol": -0.405, "RPBE": -0.386}, {"member": "NiAl, with H (between the sites) and O (off-centre in a vacancy of Ni)", "note": "r²SCAN's are 2.09 Å apart. Its own record lists doubts.", "r²SCAN": 0.256, "PBEsol": 0.197, "RPBE": 0.211}, {"member": "NiSi, with H (between the sites) and O (off-centre in a vacancy of Ni)", "note": "r²SCAN's are 2.02 Å apart. Its own record lists doubts.", "r²SCAN": 0.447, "PBEsol": 0.369, "RPBE": 0.394}, {"member": "Rh, with H (between the sites) and O (between the sites)", "note": "r²SCAN's are 2.20 Å apart.", "r²SCAN": -0.087, "PBEsol": -0.137, "RPBE": -0.086}, {"member": "Ru, with H (between the sites) and O (between the sites)", "note": "r²SCAN's are 2.05 Å apart.", "r²SCAN": -0.186, "PBEsol": -0.213, "RPBE": -0.176}, {"member": "RuAl, with H (between the sites) and O (between the sites)", "note": "r²SCAN's are 2.30 Å apart.", "r²SCAN": 0.024, "PBEsol": 0.015, "RPBE": 0.027}, {"member": "fcc-Co, with H (between the sites) and O (between the sites)", "note": "r²SCAN's are 2.52 Å apart. Its own record lists doubts.", "r²SCAN": 0.038, "PBEsol": -0.018, "RPBE": 0.013}], "agreement": {"margin": 0.02, "all methods": {"on_each_member's_sign": {"agree": 10, "disagree": 0, "too_close_to_tell": 2}, "on_each_pair's_order": {"agree": 61, "disagree": 0, "too_close_to_tell": 5}}, "PBEsol against r²SCAN": {"on_each_member's_sign": {"agree": 10, "disagree": 0, "too_close_to_tell": 2}, "on_each_pair's_order": {"agree": 61, "disagree": 0, "too_close_to_tell": 5}, "mean_difference": -0.0157, "mean_absolute_difference_as_percent_of_the_mean_size": 15.0, "mean_absolute_difference_in_changes_between_members_as_percent_of_their_mean_size": 12.0}, "RPBE against r²SCAN": {"on_each_member's_sign": {"agree": 11, "disagree": 0, "too_close_to_tell": 1}, "on_each_pair's_order": {"agree": 61, "disagree": 0, "too_close_to_tell": 5}, "mean_difference": 0.00758, "mean_absolute_difference_as_percent_of_the_mean_size": 15.1, "mean_absolute_difference_in_changes_between_members_as_percent_of_their_mean_size": 15.1}}}]}